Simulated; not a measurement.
{"formula": "La3Cu3Bi4", "space_group": "I-43d", "property": "point defect", "of": {"defect": "Cu on La's site"}, "method": {"name": "r²SCAN+rVV10 supercell at one k-point, searched from several starting structures in PBEsol, corrected for its size, and set against HSE06's band edges", "program": "VASP 6.6.1, with our DFT code for the band edges and the permittivity, and pydefect 0.10.1 for the correction", "known_error": "This sort of defect wasn't checked systematically, but donors' levels deeper than 0.1 eV were 0.4 eV from measured ones on average, and anion vacancies' 0.6 eV; formation energies were 0.5 eV off for Schottky and Frenkel pairs, nearly all in halides, and a like calculation of neutral oxygen vacancies was 0.8 eV off."}, "notes": ["Charges from 0 to −4 were calculated, in a supercell of 60 atoms whose images lie 10.0 Å apart. There, at one mean-value k-point, away from Γ, VASP relaxed 16 defect structures with PBEsol, and then, with r²SCAN+rVV10, the best at each charge that the defect held. A relaxation stops, often at its first step in the second functional, once it is predicted to gain under 4 meV more in the first or 8 meV in the second, and that gain is counted. One that runs out of steps may have up to 50 meV left. The size correction (after Kumagai and Oba) uses a static permittivity of 28, from our DFT code's perturbation theory with r²SCAN. That functional gives this crystal a direct gap of only 0.49 eV, so the permittivity is a rough one, from a coarse k-mesh that avoids the points of high symmetry.", "The remaining notes are on the crystal's structure and ground state.", "The ground state's band edges weren't searched for again with spin–orbit coupling, so its gap with that may be too wide. The ground state's two gaps alone don't show whether spin–orbit coupling has inverted the bands.", "With spin–orbit coupling a gap in r²SCAN+rVV10 is usually too narrow, unless the bands are inverted, so it needn't be nearer the real one than the gap without."], "caution": "Some of these results are doubtful; see the notes after them.", "values": {"host_band_gap_eV": 0.54, "stable_charges": [0, -1, -2], "further_charges_may_be_stable": true, "transition_levels": [{"charges": "0/-1", "above_valence_band_eV": 0.01, "below_conduction_band_eV": 0.52, "kind": "shallow acceptor"}, {"charges": "-1/-2", "above_valence_band_eV": 0.06, "below_conduction_band_eV": 0.48, "kind": "shallow acceptor"}], "formation_energy_with_fermi_level_at_valence_band_top_eV": {"0": 2.7, "-1": 2.71, "-2": 2.77, "-3": 3.93}, "formation_energy_with_fermi_level_in_mid_gap_eV": 2.24, "growth_for_these_energies": {"favours_the_defect": "most", "chemical_potentials_from_elements_at_0_K_eV": {"Cu": 0.0, "La": -2.56}, "in_equilibrium_with": ["the phases into which the crystal would decompose, in its place", "elemental Cu", "solid LaBi₂ from our own calculations", "solid LaBi from the Materials Project"]}}, "structure": {"cell": {"a": 10.024}, "sites": [["La", "12a", 0.375, 0, 0.25], ["Cu", "12b", 0.875, 0, 0.25], ["Bi", "16c", 0.0805, 0.0805, 0.0805]], "relaxed_in": "r²SCAN+rVV10", "starting_structure": "a calculated one from the Materials Project"}, "ground_state": {"method": "r²SCAN+rVV10", "program": "our DFT code", "energy_above_hull_meV_per_atom": 8, "magnetic_order": "none"}, "notes_on_the_results": {"notes": ["Aligned by the mean electrostatic potential, HSE06's valence-band top lies 0.10 eV below r²SCAN+rVV10's, and its conduction-band bottom level with r²SCAN+rVV10's, whose gap is 0.43 eV with the supercell's settings. These values leave out spin–orbit coupling, which narrows the ground state's gap by 0.21 eV. Unless it is said below, a deep level stays put while those edges move, so its depth changes by that edge's shift.", "The level (0/−1) is shallow: no deeper state of its hole was found by a search that began in PBEsol, and a hydrogen-like model with a calculated band mass of 0.84 free-electron masses binds it by roughly 0.015 eV. The level (−1/−2) is shallow: no deeper state of its hole was found by a search that began in PBEsol, and a hydrogen-like model with a calculated band mass of 0.84 free-electron masses binds it by roughly 0.06 eV.", "At a charge of −2, it has 3 Cu at 2.59 to 3.12 Å, 4 Bi at 2.59 to 3.45 Å and 2 La at 3.34 to 3.45 Å, where La had 4 Cu at 3.07 Å and 8 Bi at 3.44 to 3.50 Å (of which 1 Cu is now 4.55 Å away and 4 Bi are now 4.09 to 4.88 Å away), and lies 1.6 Å off the site.", "These energies put the crystal 8 meV per atom above its competing phases of other formulas, which is within the functional's error, so it is taken as level with them, which narrows the chemical potentials' range or fixes them.", "Where Cu has a partly filled d or f shell, its levels are less sure, since r²SCAN misplaces such a shell. Much of the conduction-band bottom lies on La, whose 4f levels r²SCAN+rVV10 misplaces, so the defect's levels are less sure than usual. No run was made at a positive charge, since the search stops where PBEsol shows no level of the defect's own for more holes, so such a state isn't ruled out.", "With the Fermi level at the valence-band top, the formation energy is 4.97 eV at a charge of −4. By these runs that charge is never stable, and in a larger cell the defect may not keep it.", "At a charge of −3, where it isn't stable, the last carriers may be the band's own, which only so small a cell holds near the defect. Only the nearest neighbours are listed, so longer bonds may be left out.", "The remaining notes are on the crystal's structure and ground state.", "In r²SCAN+rVV10, a gap as narrow as this crystal's is often half the real one, or less."]}, "run_times": {"this_property": ["Our DFT code, r²SCAN single point, 2 runs (20 atoms): 20 s (3×3×3 k-mesh) and 39 s (5×5×5 k-mesh) on 4 vCPUs (AMD EPYC).", "Our DFT code, r²SCAN single point with band energies (20 atoms, 4×4×4 k-mesh, bands at 20 k-points): 22 s on 16 vCPUs (AMD EPYC).", "Our DFT code, r²SCAN single point with band energies, 2 runs (20 atoms): 52 s (4×4×4 k-mesh, bands at 9 k-points) and 57 s (32 k-points, bands at 4 k-points) on 4 vCPUs.", "Our DFT code, HSE06 single point with band energies (20 atoms, 3×3×3 k-mesh, bands at 1 k-point): 3.3 min on 16 vCPUs (AMD EPYC).", "Our DFT code, r²SCAN DFPT permittivity and Born charges with their ground state (20 atoms, 3×3×3 k-mesh): 76 s on one H100 GPU.", "Our DFT code, r²SCAN DFPT Γ-point phonons with their ground state (20 atoms, 3×3×3 k-mesh): 2.3 min on one H100 GPU.", "pydefect, finite-size charge corrections, 16 runs: 2 to 4 s each on 4 vCPUs (AMD EPYC), summing to 40 s.", "Its runs, timed or not, include those on the perfect crystal, and any on an element, but not those behind its hull of competing phases."]}}